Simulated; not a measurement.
{"series": "The residual resistivity of Mo3Al (A15) with Mo on sites of Al", "what_changes": "their number", "about": "These values are gathered from the members' own records, and the series may have further members that aren't given here. A pair of members is compared in the methods that have both. The methods disagree on it if two put it in opposite orders, each by more than any stated margin, and it's otherwise too close to tell if one is within that margin. Signs are counted likewise. A percentage is null where the mean size is within the margin. Agreement between methods doesn't show that they're right.", "quantities": [{"quantity": "the residual resistivity, in µΩ·cm", "methods_and_checks": ["The Kubo–Greenwood formula on plane-wave DFT in VASP, with our own extrapolation from an added scattering rate η to none, in three random supercells of about 200 sites, with their atoms at rest after relaxations by a learned potential and then PBEsol. The cells' scatter leaves a value unsure by several per cent or more, in all the methods alike, so close members' order is unsure. We didn't calculate whether a crystal would hold so much disorder. We compared about 680 of our results with about 3 defects for each 100 sites, in PBEsol, with the dilute limit by another method and program, which they needn't match exactly. In hosts with ample carriers, about 530 defects with no spin gave a median of 0.99 times that limit, with four fifths between 0.78 and 1.22 times, and all between 0.3 and 2.5. Another 70 weak scatterers, whose limit is under 5 µΩ·cm, gave 0.8 to 2.3 times, and 34 that were run with spin 0.2 to 1.9. In semimetals and other hosts with few carriers, 46 gave 0.1 to 3.3 times. That leaves out the cases that we call unresolved and ten whose guests lay in another place, and no larger amount was compared. The functionals share these errors, so their spread is no bound on them. This method narrowly passed its lab check on crystals. r²SCAN (or PBEsol, for three with moments) was off by a factor of 1.32 on average, where our limit for passing is 1.35, against the measured residual resistivities of 21 crystals with 2 to 26% of vacancies or solutes. It gave 0.6 to 1.3 times the measured value, but 3.5 times for one nitride whose perfect crystal is unstable. It put in the right order all ten pairs that differ only in amount, and whose measured values differ by over 20%. None had interstitials or exchanged atoms, and none was of NiAl, TiN, Ru, Mo, Rh or Ir."], "members": [{"member": "3.1 for each 100 of all its sites, which is 12% of its Al sites", "r²SCAN": 85.4, "PBEsol": 87.0, "LDA": 87.3}, {"member": "6.2 for each 100 of all its sites, which is 25% of its Al sites", "r²SCAN": 91.1, "PBEsol": 90.9, "LDA": 90.7}, {"member": "12.0 for each 100 of all its sites, which is 48% of its Al sites", "r²SCAN": 81.0, "PBEsol": 79.4, "LDA": 78.8}], "agreement": {"margin": 2.0, "all methods": {"on_each_member's_sign": {"agree": 3, "disagree": 0}, "on_each_pair's_order": {"agree": 3, "disagree": 0}}, "PBEsol against r²SCAN": {"on_each_member's_sign": {"agree": 3, "disagree": 0}, "on_each_pair's_order": {"agree": 3, "disagree": 0}, "mean_difference": -0.0667, "mean_absolute_difference_as_percent_of_the_mean_size": 1.3, "mean_absolute_difference_in_changes_between_members_as_percent_of_their_mean_size": 31.7}, "LDA against r²SCAN": {"on_each_member's_sign": {"agree": 3, "disagree": 0}, "on_each_pair's_order": {"agree": 3, "disagree": 0}, "mean_difference": -0.233, "mean_absolute_difference_as_percent_of_the_mean_size": 1.7, "mean_absolute_difference_in_changes_between_members_as_percent_of_their_mean_size": 40.6}}}]}